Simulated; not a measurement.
{"film": "amorphous In–Ga oxide (In:Ga = 1:1)", "defect": "an oxygen vacancy", "method": "Plane-wave PAW DFT in VASP 6.6.1, with the potentials In_d, Ga_d_GW, Zn, O and H, at 450 eV, in a periodic amorphous cell of about 72 metal atoms, made self-consistent at the one k-point (¼, ¼, ¼). Each run begins with a rough one in PBEsol, which in a charged cell gives a BRMIX warning, as it starts from neutral atoms. Every run is a single point at a structure that r²SCAN relaxed in our DFT code, in a cell that a learned potential had quenched. A defect's structure is a minimum from a search about one site. It needn't be the lowest there, nor its charge the stable one. The cell has one defect for about 100 O, and a uniform background cancels any charge. Its O are matched to the perfect film's by the least movement, which also names any vacant site, and a distance from the defect is from the nearest of that site and its H. The O K edge is the absorption of X-rays by one O's 1s electron, in the dipole approximation, as the mean of three polarisations. The cell is made self-consistent, without spin, with a whole 1s electron or half of one taken from that O and from the cell, in the meta-GGA r²SCAN or LAK. With that density held, the empty levels are found at four special k-points. A line's energy is its level, plus the cost in total energy of the whole hole in the same functional, plus one constant for each method, which puts crystalline ZnO's highest peak at 537.6 eV, the median of seven published spectra, which span 1.1 eV. Lines are Gaussians, 1 eV wide at half height, and there are no vibrations or excitations of a second electron. Everything is for 528 to 548 eV. The edge is where the cross-section first reaches 0.25 Mb, the mean energy is weighted by it, and a peak is a maximum that stands out by 3% of the highest. An initial-state shift is the depth of r²SCAN's 1s level with no hole, less the mean in the perfect cell. For that, the levels of the half of the atoms that lie furthest from the defect are aligned with the perfect cell's. The O is the hydroxyl's, or at a vacancy the one within 4 Å whose level the vacancy changes most, up or down. It's compared with the O at the same site of the perfect film. A film's spectrum would be the mean over all its O. In, Ga and Zn count as bonded to O within 2.65, 2.35 and 2.5 Å, and to H within 2.45, 2.2 and 2.25, and H to O within 1.3.", "film's_making": "The film is modelled by 8 cubic, periodic and stoichiometric cells of 180 atoms, with no surface and no hydrogen of their own. A learned potential cooled each from a melt, at 10 K/ps from 1,900 to 700 K, at no pressure. r²SCAN relaxed the cells to zero pressure, though a cube keeps a shear stress of about 1 GPa, and aged them: it put a vacancy (neutral, and +2) or a proton at each O, or a hydride beside each metal atom, relaxed, undid that and relaxed again, and kept any form that was over 0.04 eV lower with no O–O or metal–metal bond. A wider search can still find lower ones. A sputtered or ALD film isn't made so, and its structure may differ.", "known_errors": "At three sites in r²SCAN with a whole hole, a 3×3×3 mesh in place of the four k-points changed the cross-section by 1% on average, and moved the edge and peaks by at most 0.1 eV, though a faint peak can come or go. No larger cell was tried, and no second code has repeated a spectrum.", "lab_check": "Six measured peaks of crystalline β-Ga₂O₃, In₂O₃ and Mg(OH)₂ were compared with our nearest ones. On the scale that we had fixed beforehand, from the highest peaks of ZnO and MgO, r²SCAN's with a whole hole were 1.0 eV off on average, or 30% of the peaks' spacing, which misses our bar of 15%. That matched different peaks of MgO, so after seeing the spectra we set the scale here on ZnO alone. On it the miss is 0.5 eV (15%) with a whole hole in either functional, which is no fresh test. Half a hole does as well on the oxides, but gives no separate first peak in the hydroxide. The heights weren't checked, and we found no measured spectrum of a film like these or of a defect.", "series": "O K edges: oxygen vacancies in amorphous In–Ga oxide (In:Ga = 1:1)", "cell": {"name": "cell 8, site 135", "atoms_with_no_defect": "In36 Ga36 O108", "side_Å": 13.16, "film's_density_g/cm³": 6.02}, "charge": "0", "metals_about_the_vacant_site_in_the_perfect_film": "InGa2", "atoms_within_4_Å_of_the_defect_or_described_below,_by_their_numbers_in_this_cell,_xyz_in_Å": "the vacant site: 0.00 0.00 0.00; Ga 63: 1.04 -0.61 -0.77; O 145: 1.60 0.08 0.85; In 11: -1.58 -0.34 -0.91; Ga 50: 0.31 0.14 2.19; O 81: -1.19 -1.01 2.18; O 143: -2.64 1.14 0.18; O 118: -0.42 1.83 2.40; O 124: 2.51 0.09 -1.73; O 127: 1.64 -2.42 -1.23; O 167: -0.94 -1.88 -2.54; O 85: 0.92 -2.69 1.70; O 120: -2.51 -2.17 -0.29; In 15: 3.26 1.39 0.47; O 166: -1.21 1.33 -3.15; Ga 60: -0.83 -2.89 2.17; O 99: 0.33 3.71 0.28; In 13: -2.49 1.98 2.10; O 157: 1.53 -0.17 3.54; Ga 59: 0.70 3.27 2.04", "O": "atom 157", "is": "the most changed O within 4 Å", "neighbours_(and_how_many_O_each_metal_has)": "Ga at 1.84 Å (4 O), Ga at 1.84 Å (4 O), In at 2.16 Å (6 O)", "from_the_defect_Å": 3.86, "in_the_perfect_film": "Ga at 1.89 Å (5 O), Ga at 1.89 Å (5 O), In at 2.17 Å (6 O)", "moved_from_there_Å": 0.24, "initial-state_shift_in_r²SCAN_eV": 0.33, "of_which_the_change_from_the_perfect_film_eV": 0.59, "absorption_in_the_perfect_film": {"cross-section_in_Mb_at_every_0.5_eV_from_528_eV": {"r²SCAN, whole hole": "0.00 0.00 0.00 0.00 0.00 0.02 0.07 0.16 0.33 0.61 0.99 1.15 0.91 0.65 0.54 0.48 0.48 0.61 0.66 0.60 0.58 0.57 0.56 0.64 0.71 0.79 0.86 0.84 0.67 0.50 0.45 0.42 0.42 0.41 0.40 0.41 0.41 0.39 0.38 0.36 0.36", "r²SCAN, half a hole": "0.00 0.00 0.00 0.00 0.02 0.05 0.11 0.19 0.31 0.54 0.90 1.11 1.01 0.81 0.67 0.55 0.59 0.69 0.69 0.67 0.64 0.56 0.60 0.70 0.79 0.91 1.07 1.07 0.86 0.71 0.61 0.57 0.52 0.48 0.49 0.49 0.47 0.47 0.44 0.44 0.44", "LAK, whole hole": "0.00 0.00 0.00 0.00 0.01 0.03 0.08 0.17 0.34 0.60 0.96 1.11 0.88 0.65 0.56 0.49 0.48 0.59 0.63 0.59 0.59 0.58 0.53 0.56 0.63 0.71 0.79 0.79 0.66 0.51 0.46 0.43 0.42 0.41 0.40 0.41 0.40 0.38 0.37 0.35 0.36"}, "peaks_in_eV_(and_Mb)": {"r²SCAN, whole hole": "533.4 (1.16), 536.9 (0.67), 541.2 (0.87)", "r²SCAN, half a hole": "533.5 (1.11), 536.7 (0.70), 541.2 (1.11)", "LAK, whole hole": "533.4 (1.12), 536.9 (0.63), 541.3 (0.80)"}, "edge_eV": {"r²SCAN, whole hole": 531.79, "r²SCAN, half a hole": 531.76, "LAK, whole hole": 531.77}, "mean_energy_eV": {"r²SCAN, whole hole": 538.92, "r²SCAN, half a hole": 539.22, "LAK, whole hole": 538.91}}, "absorption_with_the_defect": {"cross-section_in_Mb_at_every_0.5_eV_from_528_eV": {"r²SCAN, whole hole": "0.00 0.00 0.00 0.00 0.00 0.00 0.02 0.07 0.17 0.37 0.71 1.06 1.09 0.86 0.72 0.65 0.57 0.56 0.73 0.90 0.81 0.64 0.54 0.50 0.51 0.52 0.57 0.67 0.71 0.65 0.51 0.41 0.35 0.33 0.40 0.46 0.50 0.51 0.43 0.36 0.34", "r²SCAN, half a hole": "0.00 0.00 0.00 0.00 0.00 0.01 0.03 0.08 0.18 0.34 0.57 0.94 1.12 0.99 0.81 0.69 0.60 0.66 0.86 0.97 0.89 0.76 0.66 0.61 0.60 0.62 0.71 0.83 0.85 0.78 0.69 0.56 0.44 0.44 0.47 0.52 0.58 0.57 0.50 0.45 0.43", "LAK, whole hole": "0.00 0.00 0.00 0.00 0.00 0.00 0.02 0.08 0.19 0.39 0.72 1.05 1.06 0.85 0.71 0.64 0.57 0.55 0.71 0.85 0.75 0.61 0.53 0.47 0.46 0.48 0.53 0.62 0.68 0.63 0.51 0.42 0.36 0.34 0.40 0.47 0.50 0.49 0.41 0.35 0.33"}, "peaks_in_eV_(and_Mb)": {"r²SCAN, whole hole": "533.8 (1.13), 537.6 (0.90), 542.0 (0.71), 546.3 (0.51)", "r²SCAN, half a hole": "534.0 (1.12), 537.5 (0.97), 541.8 (0.85), 546.2 (0.59)", "LAK, whole hole": "533.7 (1.10), 537.5 (0.85), 542.0 (0.68), 546.1 (0.50)"}, "edge_eV": {"r²SCAN, whole hole": 532.24, "r²SCAN, half a hole": 532.23, "LAK, whole hole": 532.19}, "mean_energy_eV": {"r²SCAN, whole hole": 539.06, "r²SCAN, half a hole": 539.39, "LAK, whole hole": 539.03}}, "change_from_the_perfect_film_eV": {"edge": {"r²SCAN, whole hole": 0.45, "r²SCAN, half a hole": 0.47, "LAK, whole hole": 0.43}, "mean energy": {"r²SCAN, whole hole": 0.14, "r²SCAN, half a hole": 0.17, "LAK, whole hole": 0.12}}, "run_times": ["r²SCAN ground state, with core levels and field gradients, in VASP, 2 runs (179 to 180 atoms): 702 to 1,024 s each on 16 vCPUs (AMD EPYC).", "r²SCAN single point with a core hole, and its absorption at that density, in VASP, 2 runs (179 to 180 atoms): 1,718 to 2,438 s each on 16 vCPUs (AMD EPYC, Intel Xeon).", "r²SCAN single point with half a core hole, and its absorption at that density, in VASP, 2 runs (179 to 180 atoms): 3,027 to 3,291 s each on 16 vCPUs (AMD EPYC).", "LAK single point with a core hole, and its absorption at that density, in VASP, 2 runs (179 to 180 atoms): 3,041 to 3,272 s each on 16 vCPUs (Intel Xeon).", "LAK ground state, with core levels and field gradients, in VASP, 2 runs (179 to 180 atoms): 695 to 958 s each on 16 vCPUs (AMD EPYC, Intel Xeon)."]}